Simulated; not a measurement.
{"formula": "ScIr2Ga", "space_group": "Fm-3m", "property": "plasma frequency and Fermi velocity", "method": {"name": "r²SCAN", "program": "The DFT code and BoltzTraP2 26.3.1", "known_error": "In our tests on 28 metals, its plasma frequencies missed the measured ones by 13% in the median and were mostly too high, most of all in the magnets Fe and FeSn, at 1.7 and 2.6 times the measured."}, "notes": ["BoltzTraP2 interpolated the bands from 286 irreducible k-points. The sums over the Fermi surface are at 300 K, without spin–orbit coupling. The plasma frequency is Drude's, unscreened. All electrons are taken to have one mean free path λ, which isn't calculated. Correlations that make electrons heavier are left out."], "values": {"plasma_frequency_eV": 2.23, "rms_fermi_velocity_1e5_m_per_s": 5.81, "resistivity_times_mean_free_path_1e-16_ohm_m2": 63.3}, "structure": {"cell": {"a": 6.213}, "sites": [["Sc", "4a", 0, 0, 0], ["Ir", "8c", 0.25, 0.25, 0.25], ["Ga", "4b", 0.5, 0.5, 0.5]], "relaxed_in": "r²SCAN", "starting_structure": "a calculated one from the Open Quantum Materials Database"}, "ground_state": {"method": "r²SCAN", "program": "dft", "energy_above_hull_meV_per_atom": 0, "magnetic_order": "none"}, "notes_on_the_results": {"notes": ["On their own k-mesh, these sums have 0.084 states per eV and atom at the Fermi level."]}, "run_times": {"this_property": ["r²SCAN single point with band energies, 5 runs (4 atoms, 9×9×9 k-mesh): from 5 s (bands at 56 k-points) to 10 s (bands at 320 k-points) on 4 vCPUs, summing to 38 s.", "BoltzTraP2, band interpolation and Boltzmann transport, 3 runs (4 atoms, 5 bands): from 9 s (120 irreducible k-points) to 11 s (286 irreducible k-points) on 4 vCPUs (AMD EPYC), summing to 30 s.", "Together these used 4.5 vCPU-minutes."]}}